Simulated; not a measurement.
{"title": "Selective deposition: MoCl₅ [molybdenum pentachloride] on a layer of the inhibitor EtSH [ethanethiol] on bare W(110)", "layer": {"each_molecule_binds_by": "EtSH → C₂H₅S* + ½ H₂", "molecules_in_the_full_cell": 9, "molecules_per_nm2": 6.1, "note": "The layer is taken as given here, whether or not it would form and last at a process's temperature."}, "notation": "A star marks what is bound to the surface, and an inhibitor's group is written as its formula in square brackets.", "series": [{"series": "Selective deposition: MoCl₅ [molybdenum pentachloride] on a layer of EtSH [ethanethiol] on each surface", "what_changes": "the surface"}, {"series": "Selective deposition: each precursor on a layer of EtSH [ethanethiol] on bare W(110)", "what_changes": "the precursor"}, {"series": "Selective deposition: MoCl₅ [molybdenum pentachloride] on a layer of each inhibitor on bare W(110)", "what_changes": "the inhibitor"}], "method": {"slab": "The slab was cut from the bulk crystal, with 4 atomic layers. The lowest 2 are held at the bulk's places. Its pattern was then repeated in a wider cell. Learned potentials proposed the layer's packing. For this record DFT relaxed all but the 42 held atoms of the slab's 156 (W₈₄C₁₈H₄₅S₉), in a periodic cell of 12.94 by 12.94 Å at 118° (1.48 nm²) that is 30 Å high. Those atoms and that height are the full layer's.", "dft": "Plane-wave PAW DFT, with a cutoff of 510 eV (around which the plane waves fade out), a 2×2 mesh of k-points shifted from Γ by 0.5 and 0.5 of a step, Gaussian smearing of 0.2 eV and a dipole correction. Each gas is one molecule in a box, at the same cutoff. Structures were converged on r²SCAN+rVV10's own forces, to 0.05 eV/Å, or at worst 0.1, unless a doubt says otherwise, by our optimiser, in which a learned potential only chooses the next point. Each energy is then a single point with a search for lower electronic states, magnetic ones included. The values in optB88-vdW and rev-vdW-DF2 are such single points on r²SCAN+rVV10's structures, and not those methods' own minima or saddles.", "search": "The structures were proposed by the potential PET-MAD (PET-MAD-S 1.6, learned from r²SCAN without spin), with D3(BJ) added. For binding, the whole precursor was dropped on the layer from up to 32 starts, and the lowest were briefly annealed with the layer. A reaction's own start counts as bound too, unless the potential's way in to it has a hump that would hinder it. A lower start behind such a hump is noted, or listed as a reaction if it binds by over 1.8 eV. Each search's energies count from the lowest, in DFT, of a few forms of the layer alone, among them any lower one that it had itself made. These reactions were searched, unless a note says otherwise: the sort that is fastest on the clean face and up to two others, at the roomiest places that the layer leaves, and the likeliest of a few sorts of attack on the inhibitor. For each, the precursor was lowered into the layer from up to 32 starts, held with its bonds half made, and annealed. The lowest structures were climbed to saddles, or scanned along those bonds. Where the top was low, the precursor was also drawn back out by stages, to look for a higher point on its way in. DFT then converged the best path's top and its products, but didn't follow the path between them. A saddle has a negative curvature in DFT along the reacting bonds, and may have soft unstable motions besides. Where none was reached, the top is a structure that springs held, without the springs' energy, which can lie above or below the true saddle. Where the way in has a top too, the values are for the one whose free energy at 500 K is estimated to be higher, and each rate takes whichever is higher by its own method and temperature. A second learned potential also annealed some of the best structures, and its structure is used where DFT found that clearly lower. A lower pose or path, or another reaction altogether, may exist.", "warnings": "The optimiser's points go through the program's interface for dynamics, which can warn of a trajectory's energy whenever the search jumps to an unrelated structure. A real change of electronic state at a given structure shows against its single point, and is then listed as a doubt.", "states": "All of these are r²SCAN+rVV10's, unless a key names another method. An atom's number is its place in the cell, and a bonded neighbour is any atom within about 1.3 times the sum of the covalent radii, which at a saddle can be a mere contact. Energies count from the surface before the step, with any arriving gas far away. Atoms' moments are Hirshfeld's. The dipole is the whole cell's, and is positive where its positive end is on top. The room above a site is the mean distance to the inhibitors' nearest heavy atom from points 1.5, 3 and 4.5 Å above it, each counted up to 6 Å. Positions are those of the precursor and the atoms that hold it, with the vacuum along +z.", "rates": "Rates are by transition-state theory, from each named method's energies on r²SCAN+rVV10's structures, with a value for each temperature. The spread is the range of the methods' logarithms. rev-vdW-DF2 and optB88-vdW are close kin, so their agreement shows little. Gases are ideal, with their translation, rigid rotation, symmetry number and spin. Estimated vibrations come from a rule of ours, which turns a gas's rigid motions into soft vibrations and is fitted to calculated ones, so their prefactors are only typical ones. On 919 calculated states, most of them outside that fit, it misses the free energy's thermal part by 12% on average (about 13-fold in a rate at 280 °C), and by far more with bulky ligands, so it's shifted to match a like calculated state where there is one. Every site is taken to cover 0.2 nm², to match the calculated one, to ignore its neighbours and to trap each molecule that strikes it while it's empty. Desorption follows from that by detailed balance. “At once” marks a constant over kT/h, about 10¹³ s⁻¹, where this theory fails and no spread is given. A reaction's rate is how fast an unreacted site is converted for good, if that were its only reaction. A product can fall back until its by-product leaves, or until a further step uses it up, which is assumed to take a second. Only the time that a site spends unreacted is counted, so a rate can exceed that step's. The rate includes the wait for a molecule, so it can't exceed the collisions, and methods that all reach that limit may still differ on the barrier. Tunnelling, other conformers and a weakly bound molecule's free gliding are left out, so the spread isn't the whole error. These are single steps on an ideal face, and not rates of growth."}, "known_errors": ["This method's transition states missed our check against measurements: r²SCAN+rVV10 put 18 of 19, mostly of small molecules on silicon and metals, lower against the gas than experiments do, and was off by 0.38 eV on average (76% of their mean size, or 3.7 decades in a rate at 250 °C), and rev-vdW-DF2 by 0.30 eV (59%). A second check judged r²SCAN+rVV10's mean errors by pass marks that we fixed beforehand. Its measurements are mostly of small molecules, and its desorptions mostly of weakly bound ones, near 200 K. The 55 free-energy barriers to desorption from metals were 22% off, mostly too high, which passes, but is no better than guessing one value for all (rev-vdW-DF2 was 30% off, mostly too low, and misses). Without Au and Ag r²SCAN+rVV10's error is 32%, which would miss. The 31 on bare oxides and graphite were 18% off, which passes (rev-vdW-DF2 was 29% off, and misses). The 20 prefactors of desorption were 1.5 decades off, mostly too high, which only just passes, but is no better than guessing one value for all. The 16 free-energy barriers to a first reaction on metals were 26% off, mostly too low, which misses (rev-vdW-DF2 was 26% off, mostly too low, and misses). The 14 free-energy barriers to a layer's decomposition on metals were 51% off, mostly too high, which misses, and is no better than guessing one value for all (rev-vdW-DF2 was 50% off, and misses). The worst was four times too high, in a perfect layer that left its fragments no free site, and 3 more layers gave no value. The 10 chances that a precursor reacts at a collision were 4.2 decades off, too high in 8, which misses, and is no better than guessing one value for all (rev-vdW-DF2 was 4.0 decades off, too high in 8, and misses). About half of those references are our estimates from the dose that saturates a face, whereas the calculation is for its best site. The 12 chances that H₂ or CH₄ reacts at a collision with a metal were 1.6 decades off, too high in 12, which passes (rev-vdW-DF2 was 1.0 decades off, too high in 10, and passes). The 43 full layers' densities were 27% off, which misses. On metals the outcome was right for 42 of 43 molecules that react on heating, and 18 of 27 that leave whole, which misses. Another 5 of its slowest cases hadn't ended. No rate was checked for a precursor of Mo, Ru or Hf, on a native oxide, or for any precursor on a layer.", "The layer is one packing in a small periodic cell, on an ideal slab, and a missing molecule repeats in every cell. A real layer has a range of gaps, and boundaries and dirt, and can spread aside to make room. A co-reactant can also change it, as by hydrolysing a silane's remaining ligands. So these numbers don't say whether a real film grows. No barrier in a layer has been checked against a measurement.", "Forty cases on layers were searched again, from another seed and with twice the effort. In r²SCAN+rVV10, 76 bound states moved by 0.06 eV on average (5% of the binding), and three were lower by 0.2 to 0.9 eV. 126 reactions' tops moved by 0.15 eV (13% of their mean distance from the gas's level): 12 were lower by 0.2 to 1.3 eV, and 14 higher by 0.2 to 1.0. So the fastest rate at 250 °C moved over a hundredfold on 17 of 75 faces. Both searches share their potentials and their rules for sites, and can miss the same path.", "Outside the rates, energies are electronic ones, extrapolated to no smearing, with no zero-point, thermal or entropy terms and no spin–orbit coupling. They hold for this slab and coverage, and the slab's size wasn't varied for this case.", "These are calculated steps on ideal slabs, and no forecast of whether or where a film grows, even where the methods agree. A rule that we built on such steps called 22 of 50 published cases of selective deposition rightly (44%), where always saying “no selectivity” gets 25."], "on_the_full_layer": {"the_layer_alone": {"room_above_the_roomiest_site_Å": 2.0, "work_function_eV": 2.93, "dipole_e_Å": 1.74}, "binding": {"doubts": ["Some of these results are doubtful; see the notes after them."], "value": {"quantity": "adsorption energy of the whole precursor, which is negative where it binds", "eV": {"r²SCAN+rVV10": -2.01, "optB88-vdW": -1.57, "rev-vdW-DF2": -1.39}, "agreement": "The slab's 3 methods with dispersion agree on the sign, and span 0.62 eV, or 31% of r²SCAN+rVV10's value."}, "held_by": "the charge that it has traded with the surface, with no bond or hydrogen bond, going by distances", "shortest_distances_Å": {"its Cl to an inhibitor's H": 2.72}, "height_of_its_Mo_above_the_undisturbed_layer's_highest_heavy_atom_Å": 2.6, "bader_charge_of_the_bound_molecule_e": -0.88, "notes_on_the_results": {"doubts": ["The bound precursor is partly or wholly an ion, with no bond to the face or the layer. Such ions repel, so this binding holds only for about one to a cell, and doesn't show that they would fill the sites. No hybrid checked that transfer of charge, which semilocal functionals tend to overstate."]}}, "reactions": [{"sort": "scission of its Mo–Cl bond", "equation": "MoCl₅ → MoCl₄* + Cl*", "outcome": "Its products didn't keep their bonds as DFT relaxed them."}, {"sort": "an attack at the S that anchors the inhibitor, with a ligand going to the face's W", "equation": "[C₂H₅S]* + MoCl₅ → Cl* + [C₂H₅S]MoCl₄"}], "note_on_the_rates": "They have each molecule wait as the bound ion, whose coverage isn't known. For the gas meeting an empty site, which is an upper limit, the fastest has a log10 rate of -4.7 per site per second at 250 °C in r²SCAN+rVV10.", "rates": {"celsius": [250, 400, 550], "gas_pressure_Pa": 10, "log10_collisions_with_a_site_per_second": [4.1, 4.1, 4.0], "the_whole_molecule": {"vibrations": "estimated", "entropy_of_adsorption_J_per_mol_K_at_400_C_and_1_bar": -172, "desorption": {"log10_prefactor_per_second_at_400_C": 16.8, "arrhenius_activation_energy_eV_at_400_C": {"r²SCAN+rVV10": 1.86, "rev-vdW-DF2": 1.24, "optB88-vdW": 1.42}, "log10_rate_constant_per_second": {"r²SCAN+rVV10": [-1.1, 2.9], "rev-vdW-DF2": [4.9, 7.6, 9.2], "optB88-vdW": [3.1, 6.2, 8.1]}}, "log10_share_of_sites_taken_if_it_did_not_react": {"r²SCAN+rVV10": [0.0, 0.0], "rev-vdW-DF2": [-0.8, -3.5, -5.2], "optB88-vdW": [0.0, -2.1, -4.1]}}, "reactions": [{"equation": "[C₂H₅S]* + MoCl₅ → Cl* + [C₂H₅S]MoCl₄, where the inhibitor's group is in square brackets", "vibrations": "estimated", "over_its_transition_state_from_the_bound_molecule": {"log10_prefactor_per_second_at_400_C": 11.4, "arrhenius_activation_energy_eV_at_400_C": {"r²SCAN+rVV10": 1.81, "rev-vdW-DF2": 2.19, "optB88-vdW": 2.3}, "log10_rate_constant_per_second": {"r²SCAN+rVV10": [-6.1, -2.2, 0.3], "rev-vdW-DF2": [-9.7, -5.0, -2.0], "optB88-vdW": [-10.8, -5.9, -2.7], "spread": [3.7, 3.0]}}, "log10_reverse_rate_constant_per_second": {"r²SCAN+rVV10": [10.6, 11.2, 11.5], "rev-vdW-DF2": [11.0, 11.5, 11.8], "optB88-vdW": [11.4, 11.8, 12.1], "spread": [0.8, 0.6, 0.6]}, "desorption_of_its_by_product": {"log10_prefactor_per_second_at_400_C": 20.3, "log10_rate_constant_per_second": {"rev-vdW-DF2": ["at once", "at once", "at once"], "optB88-vdW": ["at once", "at once", "at once"]}}, "log10_chance_that_a_colliding_molecule_reacts_before_it_leaves": {"rev-vdW-DF2": [-14.6, -12.6, -11.3], "optB88-vdW": [-13.9, -12.1, -10.9]}, "log10_rate_per_site_per_second": {"rev-vdW-DF2": [-10.5, -8.5, -7.2], "optB88-vdW": [-10.9, -8.0]}}]}}, "on_the_layer_with_one_molecule_missing": {"the_layer_alone": {"room_above_the_roomiest_site_Å": 3.2, "work_function_eV": 2.91, "dipole_e_Å": 1.76}, "binding": {"doubts": ["Some of these results are doubtful; see the notes after them."], "value": {"quantity": "adsorption energy of the whole precursor, which is negative where it binds", "eV": {"r²SCAN+rVV10": -4.37, "optB88-vdW": -3.69, "rev-vdW-DF2": -3.82}, "agreement": "The slab's 3 methods with dispersion agree on the sign, and span 0.68 eV, or 16% of r²SCAN+rVV10's value."}, "held_by": "bonding of its Mo to the face's W and bonding of its Cl to the face's W", "shortest_distances_Å": {"its Mo to the face's W": 2.68, "its Cl to the face's W": 2.44}, "height_of_its_Mo_above_the_undisturbed_layer's_highest_heavy_atom_Å": -2.4, "bader_charge_of_the_bound_molecule_e": -1.94, "notes_on_the_results": {"doubts": ["The search moved inhibitors by up to 2.5 Å across the face, and the energies include that. No barrier to those moves was calculated, so the layer may block more than this shows."]}}, "reactions": [{"sort": "scission of its Mo–Cl bond", "equation": "MoCl₅ → MoCl₄* + Cl*", "outcome": "Its products didn't keep their bonds as DFT relaxed them."}], "not_searched": ["No further reaction was searched, since in the learned potential the precursor reacts freely with the face itself."], "note_on_the_rates": "The bound precursor hardly leaves at these temperatures, so its metal is taken up however slowly it then reacts.", "rates": {"celsius": [250, 400, 550], "gas_pressure_Pa": 10, "log10_collisions_with_a_site_per_second": [4.1, 4.1, 4.0], "the_whole_molecule": {"vibrations": "estimated", "entropy_of_adsorption_J_per_mol_K_at_400_C_and_1_bar": -207, "desorption": {"log10_prefactor_per_second_at_400_C": 18.7, "arrhenius_activation_energy_eV_at_400_C": {"r²SCAN+rVV10": 4.29, "rev-vdW-DF2": 3.74, "optB88-vdW": 3.61}, "log10_rate_constant_per_second": {"r²SCAN+rVV10": [-22.6, -13.4, -7.6], "rev-vdW-DF2": [-17.4, -9.3, -4.2], "optB88-vdW": [-16.2, -8.4, -3.5], "spread": [6.4, 5.0, 4.1]}}, "log10_share_of_sites_taken_if_it_did_not_react": {"r²SCAN+rVV10": [0.0, 0.0, 0.0], "rev-vdW-DF2": [0.0, 0.0, 0.0], "optB88-vdW": [0.0, 0.0, 0.0], "spread": [0.0, 0.0, 0.0]}}}, "notes_on_the_results": {"doubts": ["No reaction with lasting products was found, which doesn't show that there is none."]}}, "run_times": ["annealing of the layer with the learned potential PET-MAD and D3(BJ), 2 runs (148 to 156 atoms): 701 to 1,020 s each on 16 vCPUs (AMD EPYC).", "search for the precursor's poses on the layer with the learned potential PET-MAD and D3(BJ), 2 runs (154 to 162 atoms): 651 to 802 s each on 16 vCPUs (AMD EPYC, Intel Xeon).", "search for the precursor's reaction in the layer with the learned potential PET-MAD and D3(BJ), 3 runs (154 to 162 atoms): 3,419 to 5,027 s each on 16 vCPUs (AMD EPYC, Intel Xeon).", "r²SCAN+rVV10 relaxation of a molecule in the DFT code, with the learned potential PET-MAD choosing the steps (6 atoms): 102 s on 8 vCPUs (AMD EPYC).", "r²SCAN+rVV10 single point of a molecule in the DFT code, with a search for lower electronic states (6 atoms): 49 s on 8 vCPUs (AMD EPYC).", "r²SCAN+rVV10 relaxation, with the learned potential PET-MAD choosing the steps, 8 runs (154 to 162 atoms): 334 to 3,216 s each on 32 vCPUs (AMD EPYC, Intel Xeon).", "anneals by molecular dynamics, and relaxations with a learned potential, and not DFT, 3 runs (154 to 162 atoms): 121 to 155 s each on one shared H100.", "r²SCAN+rVV10 single point, with a search for lower electronic states, 6 runs (154 to 162 atoms): 330 to 1,542 s each on 32 vCPUs (AMD EPYC, Intel Xeon).", "r²SCAN+rVV10 relaxation, with the learned potential PET-MAD choosing the steps, 5 runs (148 to 156 atoms): 68 to 1,317 s each on 16 vCPUs (AMD EPYC, Intel Xeon).", "r²SCAN+rVV10 single point, with a search for lower electronic states, 3 runs (148 to 156 atoms): 855 to 1,139 s each on 16 vCPUs (AMD EPYC).", "r²SCAN+rVV10 held relaxation, with the learned potential PET-MAD choosing the steps (162 atoms): 1,360 s on 32 vCPUs (AMD EPYC).", "r²SCAN+rVV10 search for a saddle in the DFT code, with the learned potential PET-MAD choosing the steps, 2 runs (162 atoms): 886 to 5,299 s each on 32 vCPUs (AMD EPYC, Intel Xeon).", "r²SCAN+rVV10 relaxation of a molecule in the DFT code, with the learned potential PET-MAD choosing the steps (13 atoms): 60 s on 16 vCPUs (AMD EPYC).", "r²SCAN+rVV10 single point of a molecule in the DFT code, with a search for lower electronic states (13 atoms): 48 s on 16 vCPUs (AMD EPYC).", "rev-vdW-DF2 single point, with a search for lower electronic states, 3 runs (148 to 156 atoms): 655 to 1,555 s each on 16 vCPUs (Intel Xeon).", "optB88-vdW single point, with a search for lower electronic states, 3 runs (148 to 156 atoms): 447 to 1,594 s each on 16 vCPUs (AMD EPYC, Intel Xeon).", "rev-vdW-DF2 single point of a molecule in the DFT code, with a search for lower electronic states (6 atoms): 35 s on 8 vCPUs (AMD EPYC).", "optB88-vdW single point of a molecule in the DFT code, with a search for lower electronic states (6 atoms): 52 s on 8 vCPUs (AMD EPYC).", "rev-vdW-DF2 single point, with a search for lower electronic states, 6 runs (154 to 162 atoms): 223 to 395 s each on 32 vCPUs (AMD EPYC, Intel Xeon).", "optB88-vdW single point, with a search for lower electronic states, 6 runs (154 to 162 atoms): 220 to 443 s each on 32 vCPUs (AMD EPYC, Intel Xeon).", "rev-vdW-DF2 single point of a molecule in the DFT code, with a search for lower electronic states (13 atoms): 30 s on 16 vCPUs (AMD EPYC).", "optB88-vdW single point of a molecule in the DFT code, with a search for lower electronic states (13 atoms): 81 s on 16 vCPUs (Intel Xeon)."]}